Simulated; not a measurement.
{"formula": "Cs3MnBr5", "space_group": "I4/mcm", "property": "phonon spectrum", "method": {"name": "harmonic phonons by finite displacements in r²SCAN+U+rVV10", "program": "The DFT code for the forces and phonopy 4.13 for the interpolation, with our own scripts for the force constants and sums", "known_error": "In our tests of r²SCAN on magnetic insulators, mostly with a U, the highest optical frequency at Γ, without any longitudinal shift, was typically 1% from the measured one and at worst 35% (17 crystals), and the entropy, which lacks the spins' part, up to 22% too low (4)."}, "notes": ["The force constants are from frozen waves at 4 distinct wavevectors, on a superlattice that is at least 18 Å across.", "The LO–TO splitting is from Born charges and ε∞ found by perturbation theory with PBEsol+U, on the crystal as relaxed in PBEsol+U, with a U of 3.9 eV on Mn, so the longitudinal modes and the highest frequency are less sure than the rest.", "The optical frequencies at Γ are without the shift of the longitudinal modes.", "The sums over the modes are given whether or not the crystal survives to each temperature, and leave out anharmonicity, thermal expansion and the spins' part.", "An instability between the calculated wavevectors could be missed, as could a weak one to a uniform strain.", "The Debye temperature is that of a Debye spectrum with the same mean frequency, and can lie far from the usual one, which rests on the sound waves.", "The dispersion's lines are in the reciprocal axes of the conventional cell, and run from Γ up to the wave that doubles the primitive cell. A point with * is interpolated, which is least sure for the lowest branches, and can make a real mode imaginary. At ζ = 0 the longitudinal modes have their shift for that direction.", "Wavevectors q are in the reciprocal axes of the conventional cell.", "The remaining notes are on the crystal's structure and ground state.", "In our tests on five chlorides and bromides, the gap in r²SCAN with a U was up to 1.5 eV too narrow.", "r²SCAN+U+rVV10 can choose the wrong magnetic order, or give one to a crystal that really has none."], "caution": "The crystal's structure or ground state is in some doubt; see the notes after the results.", "values": {"has_imaginary_modes": false, "highest_frequency_cm-1": 251, "optical_frequencies_at_gamma_cm-1": [24, 24, 33, 33, 38, 42, 43, 43, 43, 43, 43, 44, 46, 46, 46, 47, 51, 53, 53, 58, 58, 63, 64, 67, 67, 67, 67, 69, 70, 71, 72, 76, 76, 82, 84, 84, 84, 88, 89, 89, 90, 90, 93, 171, 171, 228, 228, 231, 231, 238, 238], "highest_longitudinal_frequency_at_gamma_cm-1": 250, "frequencies_at_zone_boundary_cm-1": {"q = (1/2, 1/2, 0)": [18, 28, 29, 32, 34, 35, 36, 37, 38, 41, 41, 42, 43, 44, 46, 47, 47, 47, 51, 52, 52, 55, 56, 58, 59, 60, 60, 61, 66, 67, 68, 70, 71, 74, 74, 82, 82, 83, 85, 86, 87, 88, 90, 90, 91, 99, 172, 172, 227, 229, 232, 238, 238, 242], "q = (1/2, 0, 1/2)": [22, 22, 28, 28, 34, 34, 39, 39, 41, 41, 44, 44, 44, 44, 47, 47, 50, 50, 51, 51, 53, 53, 56, 56, 59, 59, 60, 60, 64, 64, 66, 66, 73, 73, 76, 76, 83, 83, 87, 87, 89, 89, 92, 92, 94, 94, 172, 172, 229, 229, 234, 234, 241, 241], "q = (0, 0, 1)": [30, 30, 31, 33, 33, 36, 40, 40, 40, 41, 42, 42, 46, 47, 47, 50, 50, 52, 53, 53, 55, 55, 55, 58, 59, 59, 60, 60, 61, 63, 63, 65, 65, 70, 79, 82, 82, 82, 82, 87, 87, 89, 90, 92, 92, 93, 172, 173, 227, 227, 234, 234, 237, 251]}, "dispersion_cm-1": {"(ζ, 0, 0)": {"ζ = 0": [0, 0, 0, 24, 24, 33, 33, 38, 42, 43, 43, 43, 43, 43, 44, 45, 46, 47, 47, 51, 53, 53, 58, 58, 63, 64, 67, 67, 67, 69, 70, 71, 72, 75, 76, 77, 82, 84, 84, 84, 88, 89, 89, 90, 93, 102, 171, 171, 228, 231, 231, 238, 238, 238], "ζ = 1/2*": [24, 26, 27, 30, 31, 36, 36, 37, 40, 43, 43, 43, 44, 45, 45, 48, 48, 48, 49, 52, 52, 53, 54, 57, 61, 61, 62, 62, 62, 65, 67, 68, 70, 73, 73, 80, 82, 83, 84, 88, 90, 90, 91, 92, 93, 96, 171, 172, 229, 230, 232, 236, 238, 242], "ζ = 1": [30, 30, 31, 33, 33, 36, 40, 40, 40, 41, 42, 42, 46, 47, 47, 50, 50, 52, 53, 53, 55, 55, 55, 58, 59, 59, 60, 60, 61, 63, 63, 65, 65, 70, 79, 82, 82, 82, 82, 87, 87, 89, 90, 92, 92, 93, 172, 173, 227, 227, 234, 234, 237, 251]}, "(ζ, ζ, 0)": {"ζ = 0": [0, 0, 0, 24, 24, 33, 33, 38, 42, 43, 43, 43, 43, 43, 44, 45, 46, 47, 47, 51, 53, 53, 58, 58, 63, 64, 67, 67, 67, 69, 70, 71, 72, 75, 76, 77, 82, 84, 84, 84, 88, 89, 89, 90, 93, 102, 171, 171, 228, 231, 231, 238, 238, 238], "ζ = 1/4*": [16, 20, 21, 28, 31, 32, 38, 39, 39, 41, 41, 42, 43, 45, 45, 46, 47, 48, 48, 48, 51, 56, 57, 58, 60, 61, 62, 65, 66, 68, 68, 69, 69, 76, 78, 80, 81, 82, 84, 85, 88, 89, 90, 90, 92, 101, 171, 171, 229, 229, 232, 238, 238, 240], "ζ = 1/2": [18, 28, 29, 32, 34, 35, 36, 37, 38, 41, 41, 42, 43, 44, 46, 47, 47, 47, 51, 52, 52, 55, 56, 58, 59, 60, 60, 61, 66, 67, 68, 70, 71, 74, 74, 82, 82, 83, 85, 86, 87, 88, 90, 90, 91, 99, 172, 172, 227, 229, 232, 238, 238, 242]}, "(0, 0, ζ)": {"ζ = 0": [0, 0, 0, 24, 24, 33, 33, 38, 43, 43, 43, 43, 43, 43, 44, 45, 45, 46, 51, 53, 53, 53, 58, 58, 63, 64, 67, 67, 67, 67, 69, 70, 72, 76, 76, 82, 84, 84, 84, 86, 89, 89, 90, 90, 92, 93, 171, 171, 228, 228, 231, 231, 238, 250], "ζ = 1/2*": [18, 18, 24, 31, 31, 35, 35, 35, 37, 42, 44, 44, 44, 44, 46, 48, 50, 50, 50, 51, 53, 54, 58, 58, 62, 62, 62, 63, 65, 65, 67, 68, 70, 74, 78, 78, 82, 83, 83, 88, 88, 88, 91, 91, 91, 93, 171, 172, 227, 227, 233, 233, 238, 250], "ζ = 1": [30, 30, 31, 33, 33, 36, 40, 40, 40, 41, 42, 42, 46, 47, 47, 50, 50, 52, 53, 53, 55, 55, 55, 58, 59, 59, 60, 60, 61, 63, 63, 65, 65, 70, 79, 82, 82, 82, 82, 87, 87, 89, 90, 92, 92, 93, 172, 173, 227, 227, 234, 234, 237, 251]}}, "density_of_states": {"bin_width_cm-1": 20, "percent_of_modes": [1, 15, 30, 20, 19, 0, 0, 0, 4, 0, 0, 9, 2]}, "mean_frequency_cm-1": 82, "mean_frequency_by_element_cm-1": {"Cs": 54, "Mn": 174, "Br": 81}, "debye_temperature_of_the_mean_frequency_K": 158, "widest_gap_cm-1": 69, "branch_groups": [{"branches": 46, "range_cm-1": [0, 102], "kinetic_energy_percent": {"Br": 56, "Cs": 39}}, {"branches": 2, "range_cm-1": [171, 173], "kinetic_energy_percent": {"Br": 99}}, {"branches": 6, "range_cm-1": [227, 251], "kinetic_energy_percent": {"Mn": 64, "Br": 36}}], "zero_point_energy_meV_per_atom": 15.3, "vibrational_free_energy_meV_per_atom": {"50 K": 12, "100 K": 1, "200 K": -36, "298 K": -86, "600 K": -283, "1000 K": -604}, "vibrational_entropy_J_per_K_mol_atoms": {"50 K": 14.2, "100 K": 27.7, "200 K": 43.6, "298 K": 53.3, "600 K": 70.6, "1000 K": 83.3}, "isochoric_heat_capacity_J_per_K_mol_atoms": {"50 K": 16.9, "100 K": 21.6, "200 K": 23.9, "298 K": 24.5, "600 K": 24.8, "1000 K": 24.9}, "isochoric_specific_heat_at_298_K_J_per_g_K": 0.258, "mean_on_site_force_constant_N_per_m": {"Cs": 26, "Mn": 120, "Br": 45}, "rms_displacement_along_one_axis_at_298_K_Å": {"Cs": 0.174, "Mn": 0.159, "Br": 0.187}, "rms_displacement_along_one_axis_at_0_K_Å": {"Cs": 0.052, "Mn": 0.054, "Br": 0.06}, "rms_displacement_by_axis_at_298_K_Å": {"Cs": {"c": 0.184, "perpendicular to c": 0.168}, "Mn": {"c": 0.138, "perpendicular to c": 0.168}, "Br": {"c": 0.187, "perpendicular to c": 0.187}}}, "structure": {"cell": {"a": 9.447, "c": 15.492}, "sites": [["Cs", "4a", 0, 0, 0.25], ["Cs", "8h", 0.1553, 0.6553, 0], ["Mn", "4b", 0, 0.5, 0.25], ["Br", "4c", 0, 0, 0], ["Br", "16l", 0.15, 0.65, 0.3462]], "relaxed_in": "r²SCAN+U+rVV10 (U = 1.7 eV on Mn)", "starting_structure": "a calculated one from the Materials Project"}, "ground_state": {"method": "r²SCAN+U+rVV10", "program": "dft", "energy_above_hull_meV_per_atom": 13, "magnetic_order": "ferromagnetic", "kind_of_order_is_decided_in_this_method": false}, "notes_on_the_results": {"notes": ["The zone's boundary is listed only where a wave doubles the cell. The softest mode there has 59% of its kinetic energy on Br, 30% on Cs and 11% on Mn.", "The forces are those of its calculated ferromagnetic order at 0 K.", "The remaining notes are on the crystal's structure and ground state.", "The magnetic order is undecided, since the lowest states are too close to rank with confidence.", "The gap depends on the order: in r²SCAN+U+rVV10 and on the same k-points, another state, with opposed spins and no net moment, has a gap that is 0.19 eV wider."]}, "run_times": {"this_property": ["r²SCAN+U+rVV10 single point, 42 runs (spin-polarised): from 20 s (18 atoms, 32 k-points) to 2.7 min (36 atoms, 16 k-points) on 16 vCPUs (Intel Xeon), summing to 46 min.", "PBEsol+U single point (18 atoms, 16 k-points, spin-polarised): 14 s on 4 vCPUs (AMD EPYC).", "PBEsol+U relaxation (18 atoms, 16 k-points, spin-polarised, 5 steps): 33 s on 4 vCPUs (AMD EPYC).", "PBEsol+U relaxation (18 atoms, 75 k-points, spin-polarised, 2 steps): 14 s on 16 vCPUs (AMD EPYC).", "PBEsol+U single point with band energies, 2 runs (18 atoms, 75 k-points, spin-polarised): 13 s (bands at 3 k-points) and 25 s (bands at 33 k-points) on 16 vCPUs (AMD EPYC).", "PBEsol+U DFPT permittivity and Born charges with their ground state (18 atoms, 16 k-points, further k-points of its own for the field's response, spin-polarised): 53 s on 16 vCPUs (AMD EPYC).", "phonopy, phonon spectrum and thermal properties from given force constants (18 atoms): 4 s on 4 vCPUs (AMD EPYC).", "phonopy, phonon density of states from given force constants (18 atoms): 2 s on 4 vCPUs (AMD EPYC).", "phonopy, phonon dispersion from given force constants (18 atoms): 2 s on 4 vCPUs (AMD EPYC).", "Together these used 13 vCPU-hours."]}}